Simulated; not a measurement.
{"formula": "Cs4SrF6", "space_group": "R-3c", "property": "band gap", "method": {"name": "HSE06, without phonons or spin–orbit coupling, but for the values that name the coupling", "program": "dft"}, "structure": {"cell": {"a": 11.428, "c": 14.395}, "sites": [["Cs", "6a", 0, 0, 0.25], ["Cs", "18e", 0.3588, 0, 0.25], ["Sr", "6b", 0, 0, 0], ["F", "36f", 0.0224, 0.181, 0.402]], "relaxed_in": "r²SCAN", "starting_structure": "a guess, made by putting other elements into a known structure and scaling its cell"}, "values": {"band_gap_eV": 7.56, "gap_type": "direct", "valence_top_at": "Γ", "conduction_bottom_at": "Γ", "least_direct_gap_eV": 7.56, "band_gap_with_spin_orbit_eV": 7.55}, "ground_state": {"method": "r²SCAN", "program": "dft", "energy_above_hull_meV_per_atom": 27, "band_gap_eV": 6.42, "magnetic_order": "none"}, "notes_on_the_results": {"notes": ["The gap with spin–orbit coupling is HSE06's, less the 0.01 eV that the coupling takes from the gap in r²SCAN on this structure."], "on_the_method": {"known_error": "In our tests on 19 halides to which it gave over 6 eV, HSE06 was 2 eV narrower than the measured gap on average."}}, "run_times": {"this_property": ["HSE06 single point with band energies (22 atoms, 3×3×3 k-mesh, bands at 4 k-points): 61 s on 16 vCPUs (Intel Xeon).", "r²SCAN+SOC single point with band energies (22 atoms, 3×3×3 k-mesh, with a search for the band edges over many further k-points): 22 s on 16 vCPUs (Intel Xeon).", "Together these used 22 vCPU-minutes.", "Of these, the runs added for a study of the band edges with spin–orbit coupling (methods run: r²SCAN+SOC) used 5.9 vCPU-minutes.", "A calculation may also rest on runs that weren't added for it."]}}